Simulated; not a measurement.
{"formula": "Mg2OS", "space_group": "Pmmn", "property": "Seebeck coefficient against doping and temperature", "of": {"carriers": "holes"}, "method": {"name": "Boltzmann equation at a constant relaxation time, on r²SCAN's bands with spin–orbit coupling", "program": "The DFT code and BoltzTraP2 26.3.1", "known_error": "In our only tests with gaps over 1 eV in r²SCAN, on three oxides and TiCoSb, whose gaps reach 2.2 eV, it fell short of all 14 measured coefficients, typically by a third."}, "notes": ["BoltzTraP2 interpolated the bands from 445 k-points that symmetry leaves distinct, and misses further points near the edges by about 1 meV.", "Each mass is that of one parabolic band with as many holes and the same conductivity or Seebeck coefficient.", "While one sign of carrier conducts, the coefficient depends on how the relaxation time changes with energy, and not on its length. The second set of values has scattering in proportion to the density of states, which in doped crystals missed measurements by more, nearly always falling short, and sometimes had the wrong sign.", "The highest power factor is sought among the dopings of 10¹⁷ to 10²¹ per cm³ that give the coefficient the carriers' own sign, and leave the Fermi level within 0.5 eV of the gap.", "Doping only moves the Fermi level in the static crystal's bands, which is crude at 10²¹ per cm³. Phonon drag and polarons are left out, and whether the crystal can be so doped or so heated isn't calculated.", "The remaining notes are on the crystal's structure and ground state.", "The gap in r²SCAN is typically 20 to 30% too narrow, by our tests."], "caution": "Some of these results are doubtful; see the notes after them.", "values": {"net_doping_per_cm3": [1e+18, 1e+19, 1e+20, 1e+21], "seebeck_coefficient_microvolt_per_K": {"300 K": [615, 417, 219, 48], "600 K": [674, 476, 278, 88], "900 K": [709, 510, 312, 118]}, "seebeck_coefficient_with_scattering_by_density_of_states_microvolt_per_K": {"300 K": [608, 410, 213, 44], "600 K": [667, 468, 270, 77], "900 K": [696, 497, 299, 98]}, "seebeck_coefficient_by_axis_microvolt_per_K": {"a": {"300 K": [615, 417, 219, 48], "600 K": [674, 476, 277, 88], "900 K": [708, 510, 311, 117]}, "b": {"300 K": [616, 418, 220, 50], "600 K": [676, 478, 280, 91], "900 K": [715, 517, 319, 131]}, "c": {"300 K": [633, 434, 234, 42], "600 K": [693, 495, 297, 136], "900 K": [806, 610, 416, 276]}}, "conductivity_over_relaxation_time_1e18_per_ohm_m_s": {"300 K": [0.035, 0.35, 3.5, 32], "600 K": [0.034, 0.34, 3.4, 31], "900 K": [0.032, 0.32, 3.2, 30]}, "conductivity_over_relaxation_time_by_axis_1e18_per_ohm_m_s": {"a": {"300 K": [0.1, 1.0, 10, 92], "600 K": [0.096, 0.96, 9.6, 89], "900 K": [0.091, 0.91, 9.1, 84]}, "b": {"300 K": [0.0047, 0.047, 0.47, 4.4], "600 K": [0.0046, 0.046, 0.45, 4.3], "900 K": [0.0044, 0.044, 0.44, 4.2]}, "c": {"300 K": [0.00026, 0.0026, 0.027, 0.28], "600 K": [0.00028, 0.0028, 0.028, 0.29], "900 K": [0.00034, 0.0034, 0.035, 0.44]}}, "fermi_level_below_the_valence_band_top_eV": {"300 K": [-0.13, -0.07, 0.0, 0.14], "600 K": [-0.3, -0.18, -0.06, 0.14], "900 K": [-0.49, -0.31, -0.12, 0.12]}, "conductivity_mass_in_electron_masses": {"300 K": [0.8, 0.8, 0.81, 0.87], "600 K": [0.84, 0.84, 0.84, 0.9], "900 K": [0.88, 0.88, 0.88, 0.95]}, "seebeck_mass_in_electron_masses": {"300 K": [2.6, 2.6, 2.4, 1.6], "600 K": [2.0, 2.0, 2.0, 1.5], "900 K": [1.8, 1.8, 1.7, 1.5]}, "highest_power_factor_over_relaxation_time_1e10_W_per_m_K2_s": {"300 K": 18, "600 K": 34, "900 K": 47}, "doping_at_that_power_factor_per_cm3": {"300 K": 2e+20, "600 K": 3e+20, "900 K": 5e+20}, "seebeck_coefficient_at_that_power_factor_microvolt_per_K": {"300 K": 170, "600 K": 173, "900 K": 174}, "gap_of_these_bands_eV": 3.94}, "structure": {"origin_choice": 2, "cell": {"a": 3.526, "b": 3.994, "c": 7.872}, "sites": [["Mg", "2a", 0.25, 0.25, 0.1596], ["Mg", "2b", 0.25, 0.75, 0.4419], ["O", "2a", 0.25, 0.25, 0.4185], ["S", "2a", 0.25, 0.25, 0.8363]], "relaxed_in": "r²SCAN", "starting_structure": "a calculated one from the Alexandria database"}, "ground_state": {"method": "r²SCAN", "program": "dft", "energy_above_hull_meV_per_atom": 68, "magnetic_order": "none"}, "notes_on_the_results": {"notes": ["The bands have a gap of 3.94 eV, against a gap of 3.94 eV without spin–orbit coupling.", "Within 0.3 eV of their top, the valence bands have maxima at the zone-boundary point k = (0, 0, 0.5) (one valley). Here k is in the reciprocal axes of the conventional cell. Valleys with a barrier of under 15 meV between them count as one.", "The values without an axis are for grains of all orientations side by side. It can conduct under 5% as well along b and along c as it does at best, so the coefficient there is of little use."]}, "run_times": {"this_property": ["r²SCAN+SOC single point with band energies, 3 runs (8 atoms, 80 k-points): from 9 s (bands at 72 k-points) to 19 s (bands at 254 k-points) on 16 vCPUs (AMD EPYC), summing to 44 s.", "BoltzTraP2, band interpolation and Boltzmann transport (8 atoms, 6 bands, 445 irreducible k-points): 5 s on 4 vCPUs (AMD EPYC).", "BoltzTraP2, band interpolation and search for valleys (8 atoms, 6 bands, 445 irreducible k-points): 5 s on 4 vCPUs (AMD EPYC).", "Together these used 12 vCPU-minutes."]}}